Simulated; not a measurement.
{"formula": "AgNbO3", "space_group": "Pm-3m", "property": "large polarons", "method": {"name": "r²SCAN, by Fröhlich's model and Feynman's solution of it, from the band masses, the Born charges and the vibrations at Γ", "program": "dft", "known_error": "In our tests on six simple semiconductors and halides, the electrons' coupling lay within 20% of the value that follows from measurements in five (listed by Devreese, arXiv:cond-mat/0004497) and was half of it in CuCl (whose measured phonon we took from memory), and holes, edges of d or f bands and compounds of Pb, Bi or Po weren't tested."}, "notes": ["Masses are in electron masses, at the polar phonons' energy from each band edge, and α is the Fröhlich coupling. The model leaves out short-range forces, which can trap a carrier whatever its α.", "The remaining notes are on the crystal's structure and ground state.", "A real form can lie above another if it is made at high pressure or temperature. DFT can also misrank two forms, as r²SCAN puts rutile above anatase, and hcp Co above bcc.", "r²SCAN puts Cu's and Ag's filled d levels too high, so such a compound's gap is typically 0.8 to 1.5 eV too narrow, and can close."], "caution": "Some of these results are doubtful; see the notes after them.", "values": {"electron_frohlich_coupling": null, "electron_polaron_binding_meV": null, "electron_polaron_mass_m_e": null, "hole_frohlich_coupling": null, "hole_polaron_binding_meV": null, "hole_polaron_mass_m_e": null, "mean_longitudinal_polar_phonon_meV": null}, "structure": {"cell": {"a": 3.961}, "sites": [["Ag", "1a", 0, 0, 0], ["Nb", "1b", 0.5, 0.5, 0.5], ["O", "3c", 0, 0.5, 0.5]], "relaxed_in": "r²SCAN", "starting_structure": "a calculated one from the Materials Project"}, "ground_state": {"method": "r²SCAN", "program": "dft", "energy_above_hull_meV_per_atom": 45, "magnetic_order": "none"}, "notes_on_the_results": {"notes": ["A vibration at Γ is imaginary, at 192i cm⁻¹, so the crystal would distort. That vibration's kinetic energy is 69% O and 30% Nb.", "ε∞ is 6.75. What follows is for the undistorted crystal, and leaves out any vibration that stays imaginary with the long wave's own field. By the others, 1/ε∞ − 1/ε₀, as a mean over directions, is 0.164, which is over 1/ε∞, as it can be only in an unstable crystal. The longitudinal polar modes that screen most lie between 46 and 99 meV. Of all this, only ε∞ counts as a value.", "Electrons, at X: the conductivity mass is 0.45, and α uses ⟨√m⟩² = 0.56. Summed over the polar modes, α is 1.61, and with a mean phonon of 81 meV the length √(ħ/2mω) is 9.2 Å. The polaron is bound by 133 meV, and its mass is 0.67. With the band's anisotropy, the coupling is taken to add to the polaron's mass as α = 2.14 would in a round band. By direction and band, the masses run from about 0.29 to 4.0 or more, so one mass stands for them only roughly. None of these numbers for the electrons counts as a value, since the crystal would distort.", "Holes, at M: the conductivity mass is 1.7, and α uses ⟨√m⟩² = 1.8. Summed over the polar modes, α is 2.90, and with a mean phonon of 81 meV the length √(ħ/2mω) is 5.1 Å. The polaron is bound by 244 meV, and its mass is 3.3. So heavy a carrier, with so short a length, may really be a small polaron, which this model doesn't describe. None of these numbers for the holes counts as a value, since the crystal would distort.", "The remaining notes are on the crystal's structure and ground state.", "The crystal lies 45 meV per atom above another structure of this formula, one built by analogy in space group C2/m.", "Another structure of this formula, a measured one (COD 1100916) in space group Pbcm, lies 29 meV per atom below the crystal."]}, "run_times": {"this_property": ["r²SCAN DFPT Γ-point phonons, permittivity and Born charges with their ground state (5 atoms, 256 k-points, further k-points of its own for the field's response): 20 s on 4 vCPUs (AMD EPYC).", "r²SCAN single point with band energies, 5 runs (5 atoms, 128 k-points): from 5 s (bands at 6 k-points) to 7 s (bands at 49 k-points) on 4 vCPUs (AMD EPYC), summing to 28 s.", "Together these used 3.2 vCPU-minutes."]}}